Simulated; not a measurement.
{"material": "amorphous In₄₅Sn₂₄Ga₂₁Ge₁₀ oxide", "family": "amorphous oxide semiconductors", "design": {"base": "In", "second": "Ge", "second_percent": 10, "third": "Ga", "third_percent": 21, "fourth": "Sn", "fourth_percent": 24}, "nominal_atomic_percent": {"Ga": 7.87, "Ge": 3.75, "In": 16.85, "O": 62.55, "Sn": 8.99}, "method": "One cell of this glass, which learned potentials quenched from the melt and DFT then relaxed. One cell's values scatter about the glass's. Springs kept the hot anions from pairing. So fast a quench leaves more disorder than a real glass has, and the composition may really crystallise or unmix. VASP then calculated the cells in r²SCAN+rVV10 at one k-point, without spin. A cell counts as relaxed if no force is over 0.15 eV/Å. A learned potential proposes how the ions follow a strain or a field, and directions in which it slides are pinned. That can leave one cell's modulus a fifth too high. The moduli are Voigt's averages, an upper bound. Neighbours are counted within 1.32 times the cation's usual distance to its three nearest anions, and their means are over the cations. The mean bond length averages each kind of bond's median. The formation energy is from the elements' crystals and molecules, whose runs had their own cutoff and k-meshes, with no correction. The electrons' responses are plain r²SCAN's. ε∞ is from our DFT code, by perturbation theory on a 3×3×3 mesh, with the cells as VASP had relaxed them. The ions' part of κ is VASP's, with Born charges from a finite field at one k-point. The spectrum is VASP's, of independent electrons on a 3×3×3 mesh, with the empty bands raised by HSE06's shift. Tauc's line is fitted where α is 30,000 to 200,000 per cm, and no gap is given where it ends well below the cells' lowest transitions. The index is at 633 nm, from our DFT code's ε∞, with that spectrum's dispersion.", "check_against_measurements": {"summary": "Against measurements on dense films and bulk glasses of oxides and oxynitrides, this method's mean error, and its root-mean-square error in a change, were: density 1% low and 5% (45 cases); Young's modulus 18% low and 21% (29 cases); index 1% high and 3% (34 cases); dielectric constant κ 3% low and 37% (76 cases); Tauc gap 13% low and 23% (31 cases, and 1 with no value). Over amorphous materials of all sorts, they were 1% high and 2% for 50 bond lengths, and 1% high and 13% for 53 coordination numbers. No formation energy or thermal conductivity was compared. Those cases had ε∞ from VASP's finite field at one k-point, so the index and κ with our DFT code's ε∞ haven't been compared with measurements.", "properties": {"density": {"bar": "met", "least_change_taken_as_resolved": "12%"}, "Young's modulus": {"bar": "missed, with an error in a change of 21% (23% among films), against a bar of 11% and 64% for predicting no change", "least_change_taken_as_resolved": "26%"}, "refractive index": {"bar": "missed, with an error in a change of 4.1% among films, against a bar of 3.5% and 19% for predicting no change", "least_change_taken_as_resolved": "7%"}, "dielectric constant κ": {"bar": "missed, with an error in a change of 37% (45% among films), against a bar of 15% and 90% for predicting no change", "least_change_taken_as_resolved": "57%"}, "mean bond length": {"bar": "missed, with an error in a change of 2.7% among films, against a bar of 2% and 22% for predicting no change", "least_change_taken_as_resolved": "4%"}, "mean coordination number": {"bar": "missed, with an error in a change of 13% (15% among films), against a bar of 10% and 69% for predicting no change", "least_change_taken_as_resolved": "17%"}}}, "atoms_in_the_cell": {"Ga": 8, "Ge": 3, "In": 16, "O": 60, "Sn": 9}, "density_g_per_cm3": 6.431, "youngs_modulus_gpa": 109.472, "mean_coordination": 5.583, "mean_bond_length_angstrom": 2.065, "formation_energy_ev_per_atom": -1.825, "static_dielectric_constant": 15.62, "refractive_index": 2.1, "bulk_modulus_gpa": 110.335, "shear_modulus_gpa": 41.012, "electronic_dielectric_constant": 4.206, "hse06_gap_between_levels_at_gamma_ev": 2.56, "failures": [], "structure_from_the_learned_potential": {"cubic_cell_side_angstrom": 10.642, "positions_angstrom": {"Ga": [[3.991, 5.672, 10.477], [3.237, 6.142, 5.022], [5.529, 10.571, 1.17], [6.903, 1.156, 9.388], [3.481, 3.253, 7.913], [0.841, 5.189, 1.298], [3.758, 5.124, 2.675], [0.818, 1.67, 7.283]], "Ge": [[9.919, 0.138, 9.731], [0.391, 8.522, 7.194], [8.783, 9.069, 5.015]], "In": [[9.009, 5.436, 3.512], [5.905, 0.794, 6.347], [8.331, 6.842, 7.011], [7.407, 1.73, 3.732], [8.967, 6.835, 0.114], [8.916, 3.397, 6.52], [3.76, 7.173, 8.059], [5.95, 3.999, 5.283], [6.64, 4.188, 1.412], [3.677, 2.672, 0.436], [8.853, 10.176, 1.934], [0.963, 7.905, 3.367], [1.021, 3.733, 4.942], [6.385, 7.524, 1.785], [1.058, 5.318, 7.875], [3.502, 0.261, 8.781]], "O": [[2.811, 3.839, 3.823], [4.842, 5.426, 4.301], [9.529, 9.352, 6.609], [1.809, 7.969, 8.176], [2.608, 6.558, 3.331], [4.488, 10.061, 5.545], [4.73, 3.237, 2.114], [5.416, 8.344, 3.326], [9.783, 4.83, 5.295], [7.392, 4.979, 6.864], [5.804, 8.966, 0.283], [6.919, 0.359, 2.247], [1.285, 8.549, 5.605], [7.891, 5.073, 9.94], [0.12, 3.98, 2.891], [10.566, 9.266, 9.141], [8.283, 8.369, 1.284], [4.48, 9.128, 8.362], [5.079, 5.865, 1.448], [9.845, 9.251, 3.649], [5.333, 1.103, 10.357], [1.809, 3.22, 7.108], [1.752, 0.046, 7.27], [6.552, 7.97, 6.915], [5.183, 4.054, 10.19], [7.356, 2.268, 5.827], [4.014, 7.448, 6.014], [1.82, 1.839, 1.941], [1.811, 5.52, 5.921], [8.088, 7.712, 9.026], [6.787, 10.539, 8.069], [10.43, 2.131, 5.844], [3.27, 7.345, 10.326], [4.408, 1.61, 7.497], [9.957, 4.22, 8.15], [4.948, 4.188, 7.183], [0.926, 8.772, 1.376], [2.429, 10.065, 10.357], [3.965, 0.552, 1.985], [7.266, 10.008, 4.999], [10.221, 1.575, 8.773], [10.501, 6.437, 2.337], [8.256, 0.189, 10.266], [5.311, 2.001, 4.52], [10.329, 6.901, 7.398], [7.824, 5.888, 1.817], [0.372, 6.396, 10.339], [7.33, 3.865, 3.527], [10.543, 0.495, 0.759], [7.483, 2.781, 8.71], [2.753, 2.221, 9.384], [2.99, 5.157, 8.734], [0.193, 3.68, 0.264], [8.288, 7.345, 4.894], [2.68, 4.771, 1.051], [2.342, 1.401, 4.822], [8.39, 2.832, 0.904], [9.362, 1.266, 3.097], [2.224, 9.623, 3.441], [5.501, 6.505, 9.093]], "Sn": [[6.331, 4.678, 8.607], [9.155, 3.465, 9.778], [2.012, 10.485, 1.632], [1.493, 8.171, 10.193], [3.616, 2.047, 3.458], [5.647, 8.429, 5.219], [6.345, 8.667, 8.913], [2.49, 10.164, 5.377], [10.385, 2.374, 1.804]]}}, "structure_relaxed_by_dft": {"cubic_cell_side_angstrom": 10.622, "positions_angstrom": {"Ga": [[3.99, 5.652, 10.458], [3.222, 6.143, 5.008], [5.503, 10.523, 1.184], [6.878, 1.148, 9.378], [3.461, 3.258, 7.908], [0.856, 5.173, 1.296], [3.766, 5.098, 2.674], [0.808, 1.652, 7.257]], "Ge": [[9.898, 0.142, 9.705], [0.404, 8.561, 7.201], [8.778, 9.075, 5.007]], "In": [[8.991, 5.434, 3.513], [5.89, 0.799, 6.342], [8.329, 6.821, 6.989], [7.391, 1.714, 3.741], [8.97, 6.82, 0.116], [8.9, 3.389, 6.505], [3.763, 7.146, 8.022], [5.937, 4.001, 5.274], [6.637, 4.168, 1.42], [3.685, 2.648, 0.435], [8.831, 10.16, 1.921], [0.948, 7.887, 3.345], [1.024, 3.735, 4.954], [6.379, 7.498, 1.767], [1.04, 5.348, 7.892], [3.501, 0.256, 8.773]], "O": [[2.821, 3.83, 3.846], [4.85, 5.449, 4.296], [9.515, 9.381, 6.599], [1.824, 7.943, 8.165], [2.589, 6.538, 3.305], [4.486, 10.055, 5.513], [4.73, 3.223, 2.123], [5.421, 8.373, 3.288], [9.767, 4.846, 5.302], [7.375, 4.97, 6.847], [5.787, 8.933, 0.272], [6.9, 0.366, 2.242], [1.27, 8.523, 5.585], [7.881, 5.064, 9.925], [0.125, 3.983, 2.905], [10.559, 9.253, 9.11], [8.274, 8.349, 1.281], [4.47, 9.102, 8.34], [5.086, 5.84, 1.447], [9.839, 9.244, 3.632], [5.3, 1.09, 10.343], [1.793, 3.209, 7.094], [1.717, 0.001, 7.258], [6.534, 7.936, 6.886], [5.177, 4.024, 10.165], [7.341, 2.26, 5.827], [3.994, 7.477, 5.978], [1.806, 1.838, 1.962], [1.821, 5.513, 5.94], [8.084, 7.693, 9.007], [6.775, 10.511, 8.049], [10.4, 2.12, 5.811], [3.272, 7.328, 10.347], [4.399, 1.614, 7.498], [9.928, 4.232, 8.133], [4.931, 4.191, 7.164], [0.887, 8.759, 1.357], [2.436, 10.037, 10.345], [3.942, 0.542, 1.989], [7.255, 10.012, 4.984], [10.185, 1.583, 8.746], [10.469, 6.425, 2.304], [8.237, 0.174, 10.254], [5.293, 2.004, 4.524], [10.318, 6.926, 7.371], [7.816, 5.87, 1.816], [0.391, 6.365, 10.286], [7.325, 3.854, 3.53], [10.534, 0.509, 0.747], [7.46, 2.775, 8.697], [2.719, 2.209, 9.377], [2.985, 5.143, 8.727], [0.184, 3.668, 0.271], [8.273, 7.348, 4.873], [2.686, 4.734, 1.051], [2.329, 1.38, 4.828], [8.372, 2.815, 0.906], [9.345, 1.258, 3.101], [2.218, 9.598, 3.417], [5.494, 6.488, 9.079]], "Sn": [[6.322, 4.667, 8.589], [9.137, 3.456, 9.757], [1.984, 10.47, 1.621], [1.506, 8.147, 10.176], [3.602, 2.034, 3.464], [5.645, 8.422, 5.186], [6.341, 8.641, 8.885], [2.491, 10.117, 5.357], [10.362, 2.377, 1.822]]}}, "run_times": ["r²SCAN response to a field in our DFT code, 4 runs (96 to 104 atoms): 25 to 33 s each on one H100."]}